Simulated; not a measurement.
{"formula": "Sr2CoUO6", "space_group": "P2_1/c", "property": "lattice thermal conductivity", "of": {"temperature_K": 600}, "method": {"name": "the phonons' Boltzmann equation with three-phonon, four-phonon and isotope scattering but none by spins, and wave-like tunnelling between branches, on forces from r²SCAN+U", "program": "The DFT code, phono3py 4.13 and FourPhonon 1.3, with our own scripts for the force constants"}, "notes": ["The crystal is taken as perfectly ordered, and any mixing of its elements on one kind of site, as in a solid solution, would usually lower the conductivity, and greatly if their masses differ widely.", "The conductivity is a mean over directions, for the perfect lattice as it is at 0 K, whether or not that survives to this temperature.", "The force constants were fitted to the forces in 70 randomly displaced supercells, with Born charges found by perturbation theory with PBEsol+U, on the crystal as relaxed in that, with a U of 3.32 eV on Co.", "The forces are those of the antiferromagnetic state that was calculated, at 0 K. Heat that the spins carry is left out, and so is their scattering of phonons. That scattering would lower the lattice's part, above all where the spins are disordered. In our test at 300 K, MnF₂, MnO and MnTe, and NiO and Fe₂O₃ with a U, came out at 0.7 to 1.4 times their measured conductivities, but Cr₂O₃ at 3.4 times.", "The strongest bonds set the cubic forces' share, which says little of a loosely held atom.", "The carriers' medians are weighted by the heat that each mode carries, and that of the free path needn't be the product of the other two. These medians follow whichever modes still carry the heat, so more scattering can raise them.", "Branches are counted from the lowest at each wavevector.", "The phonons' mesh has 405 wavevectors, and a listed mode's share of the heat is that of all its equivalent wavevectors together. The modes nearest Γ also stand for the longer waves that the mesh misses, so their shares, and those of the lowest frequencies, depend on the mesh.", "Tunnelling between branches is in the conductivity, and is left out of the shares of the heat and of the medians.", "The heat capacity and the diffusivity too are the vibrations' alone.", "Wavevectors q are in the reciprocal axes of the conventional cell.", "The vibrations are calculated without spin–orbit coupling, which can shift them with such heavy atoms.", "The remaining notes are on the crystal's structure and ground state.", "In our tests on oxides, the gap in r²SCAN with a U missed measured ones by 0.5 eV on average, and was about as often too wide as too narrow.", "With spin–orbit coupling a gap in r²SCAN+U is usually too narrow, so it needn't be nearer the real one than the gap without.", "r²SCAN+U can choose the wrong magnetic order, or give one to a crystal that really has none."], "caution": "Some of these results are doubtful; see the notes after them.", "structure": {"cell": {"a": 5.793, "b": 5.839, "c": 10.008, "beta": 125.15}, "sites": [["Sr", "4e", 0.2402, 0.0365, 0.7486], ["Co", "2a", 0, 0, 0], ["U", "2d", 0.5, 0, 0.5], ["O", "4e", 0.1773, 0.2111, 0.4618], ["O", "4e", 0.2476, 0.7164, 0.4578], ["O", "4e", 0.3285, 0.0203, 0.252]], "relaxed_in": "r²SCAN+U (U = 2.3 eV on Co and 1 eV on uranium)", "starting_structure": "a calculated one from the Materials Project"}, "values": {"conductivity_W_per_m_K": 1.9, "conductivity_by_axis_W_per_m_K": {"a": 2.0, "b": 1.8, "c": 1.9}, "principal_conductivities_W_per_m_K": [1.8, 1.9, 2.0], "isotopically_pure_conductivity_W_per_m_K": 1.9, "conductivity_in_100_nm_grains_W_per_m_K": 1.7, "conductivity_by_axis_within_one_100_nm_grain_W_per_m_K": {"a": 1.8, "b": 1.6, "c": 1.7}, "frequency_below_which_heat_is_carried_in_100_nm_grains_cm-1": {"50%": 65, "90%": 491}, "percent_of_heat_by_the_lowest_three_branches_in_100_nm_grains": 56, "lattice_thermal_diffusivity_mm2_per_s": 0.67, "isochoric_heat_capacity_MJ_per_m3_K": 2.85, "heat_carriers": {"median_free_path_nm": 8.5, "median_speed_km_per_s": 2.7, "median_lifetime_ps": 2.9, "percent_of_heat_capacity_that_carries_half_the_heat": 0.86}, "frequency_below_which_heat_is_carried_cm-1": {"50%": 54, "90%": 481}, "percent_of_heat_by_frequency_cm-1": {"0 to 100": 70, "100 to 200": 7, "200 to 300": 3, "300 to 400": 3, "400 to 500": 9, "500 to 600": 6, "over 600": 2}, "percent_of_heat_by_branch": {"1": 16, "2": 24, "3": 22, "4": 4, "5": 3, "6": 1, "7 to 60": 30}, "modes_that_carry_the_most_heat": [{"branch": 3, "at": "q = (1/9, 0, 0)", "equivalent_wavevectors": 2, "frequency_cm-1": 42, "speed_km_per_s": 5.2, "lifetime_ps": 11, "percent_of_heat": 3.1}, {"branch": 3, "at": "q = (1/9, 0, −1/5)", "equivalent_wavevectors": 2, "frequency_cm-1": 39, "speed_km_per_s": 5.2, "lifetime_ps": 10, "percent_of_heat": 2.9}, {"branch": 3, "at": "q = (0, 1/9, 0)", "equivalent_wavevectors": 2, "frequency_cm-1": 32, "speed_km_per_s": 4.9, "lifetime_ps": 11, "percent_of_heat": 2.5}, {"branch": 3, "at": "q = (0, 1/9, 1/5)", "equivalent_wavevectors": 4, "frequency_cm-1": 54, "speed_km_per_s": 5.0, "lifetime_ps": 5.2, "percent_of_heat": 2.3}, {"branch": 3, "at": "q = (1/9, 1/9, 0)", "equivalent_wavevectors": 4, "frequency_cm-1": 52, "speed_km_per_s": 4.9, "lifetime_ps": 5.1, "percent_of_heat": 2.2}, {"branch": 2, "at": "q = (1/9, 1/9, 0)", "equivalent_wavevectors": 4, "frequency_cm-1": 28, "speed_km_per_s": 2.7, "lifetime_ps": 16, "percent_of_heat": 2.1}, {"branch": 2, "at": "q = (0, 1/9, 0)", "equivalent_wavevectors": 2, "frequency_cm-1": 19, "speed_km_per_s": 3.0, "lifetime_ps": 24, "percent_of_heat": 2.0}, {"branch": 2, "at": "q = (0, 0, 1/5)", "equivalent_wavevectors": 2, "frequency_cm-1": 25, "speed_km_per_s": 3.0, "lifetime_ps": 19, "percent_of_heat": 1.9}], "heat_capacity_weighted_anharmonic_linewidth_percent_of_frequency": 7.3, "cubic_forces_at_classical_thermal_displacements_percent_of_harmonic": 20, "four_phonon_percent_of_heat_carrying_phonons_scattering": 12, "tunnelling_percent_of_conductivity": 32}, "ground_state": {"method": "r²SCAN+U", "program": "dft", "energy_above_hull_meV_per_atom": 12, "magnetic_order": "antiferromagnetic"}, "notes_on_the_results": {"notes": ["The direction of the lowest principal value lies along b.", "The conductivity would be 10% higher without four-phonon scattering, and unchanged in the relaxation-time approximation.", "Our own correction for the longest sound waves, which phono3py's mesh samples poorly, gives 10% of the conductivity.", "The grains' walls are taken to scatter every phonon. The conductivity in grains includes 0.61 W/(m K) of tunnelling, which was calculated again with the walls' scattering added to the modes' widths. The values by axis within one grain include tunnelling.", "Tunnelling isn't calculated again for the mean values without four-phonon scattering and with one isotope of each element, but is held at 0.61 W/(m K).", "By the fitted force constants, the lowest optical mode at Γ is 74 cm⁻¹, with 45% of its kinetic energy on U, 41% on Sr and 12% on O; and the lowest mode of the waves that double the cell, at q = (0, 0, 1/2), is 53 cm⁻¹, moving the atoms mostly along a, with 45% of its kinetic energy on U, 33% on Sr and 16% on O. A mode can be low because its atoms are heavy, so these shares needn't show which atom is held most loosely.", "At 600 K its phonons are strongly damped. Heat then also shifts their frequencies, which is left out, and can change the value by a third or more.", "A separate calculation of its harmonic spectrum, by frozen waves, found no imaginary mode at its own wavevectors."], "on_the_method": {"known_error": "In our test of r²SCAN near 300 K on 7 crystals with such strongly damped phonons, it was typically a factor of 1.4 from the measured value, and mostly too low. None of those was a metal or a magnet, or held hydrogen."}}, "run_times": {"this_property": ["Drawing of randomly displaced supercells: 2 s on 4 vCPUs (AMD EPYC).", "r²SCAN+U single point, 74 runs (spin-polarised): from 2.4 min (60 atoms, 6 k-points) to 19 min (100 atoms, 12 k-points) on 16 vCPUs, summing to 9.5 h.", "PBEsol+U single point, 4 runs (20 atoms, spin-polarised): from 17 s (24 k-points, light settings) to 2.5 min (36 k-points) on 4 vCPUs (AMD EPYC), summing to 3.7 min.", "PBEsol+U single point (20 atoms, 150 k-points, spin-polarised): 42 s on 16 vCPUs (AMD EPYC).", "PBEsol+U search for the lowest filling of the orbitals, 2 runs (20 atoms, 8 k-points, spin-polarised, light settings): 12 s to 2.0 min each on 4 vCPUs (AMD EPYC).", "PBEsol+U relaxation (20 atoms, 36 k-points, spin-polarised, 5 steps): 51 s on 16 vCPUs (AMD EPYC).", "PBEsol+U single point with band energies, 2 runs (20 atoms, 150 k-points, spin-polarised): 37 s (bands at 45 k-points) and 46 s (bands at 148 k-points) on 16 vCPUs (AMD EPYC).", "PBEsol+U DFPT permittivity and Born charges with their ground state (20 atoms, 96 k-points, 384-point k-mesh for the field's response in a reduced basis, spin-polarised): 9.4 min on 32 vCPUs (AMD EPYC).", "phono3py and FourPhonon, phonon Boltzmann transport with three-phonon scattering and randomly sampled four-phonon processes, after a fit of force constants to given forces (20 atoms, 405 three-phonon q-points): 6.1 min on 16 vCPUs (AMD EPYC).", "Together these used 160 vCPU-hours."]}}